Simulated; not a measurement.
{"formula": "ScPdBi", "space_group": "F-43m", "property": "orbital make-up of the electronic states", "method": {"name": "r²SCAN, with Löwdin's projections of the states", "program": "our DFT code", "known_error": "In our tests on 61 crystals, our DFT code and VASP agreed within 0.05 eV on a centre and 1 point on a share nine times in ten, but another choice of orbitals often changes a share by 10 to 60% of itself, and typically moves a centre by 0.1 eV, or by 0.3 for an early metal's d and 0.7 for a metal's p."}, "notes": ["Our DFT code projects the states on free atoms' orbitals, made orthogonal by Löwdin's method, and our own script averages over energy, so counts and shares are approximate.", "A shell's centre is the mean energy of the middle 80% of its filled states, over all its element's atoms, and its marks are the means around their 10% and 90% points. Its count includes its share of the bonds, so a formally empty shell has one too.", "Energies are from the valence-band top, and states are counted down to −12 eV, or −17 for Sc 3d, Bi 6s and Bi 6p. A shell may have gaps between its marks, so its centre is a mean and needn't be a level. Weight in a distant band can pull a mark far out, and the centre too.", "The shares of the highest filled and the lowest empty state are means over any states that are degenerate with them. Those within 0.3 eV can differ, since a flatter band nearby can outweigh that state.", "The rest of the states lies in shells that aren't named, such as most elements' outer s, or in no orbital, as between the atoms. Most metals' empty p shells aren't projected on, so their neighbours' counts and shares take in part of that weight.", "The d shell of Sc is wide enough to take in part of the neighbours' states, so its weight in the filled states can be too high.", "These states are calculated without spin–orbit coupling, which would split Bi 6p, and could mix or swap the make-up of the band edges.", "The remaining notes are on the crystal's structure and ground state.", "The ground state's two gaps alone don't show whether spin–orbit coupling has inverted the bands.", "Without spin–orbit coupling, the gap in r²SCAN of a compound of Pb, Bi or Po can be far wider than the real one, as it is in PbTe and Bi₂Te₃."], "values": {"filled_shells": {"Sc 3d": {"electrons_per_atom": 1.7, "centre_eV": -2.47, "lower_mark_eV": -5.9, "upper_mark_eV": -0.8}, "Pd 4d": {"electrons_per_atom": 9.3, "centre_eV": -4.04, "lower_mark_eV": -5.0, "upper_mark_eV": -2.7}, "Bi 6s": {"electrons_per_atom": 1.7, "centre_eV": -11.8, "lower_mark_eV": -12.2, "upper_mark_eV": -8.0}, "Bi 6p": {"electrons_per_atom": 3.8, "centre_eV": -3.38, "lower_mark_eV": -5.5, "upper_mark_eV": -1.3}}, "shares_within_0.3_eV_of_the_valence_band_top_percent": {"Sc 3d": 70, "Bi 6p": 19, "Pd 4d": 3, "the rest": 7}, "shares_within_0.3_eV_of_the_conduction_band_bottom_percent": {"Sc 3d": 66, "Pd 4d": 14, "Bi 6p": 13, "Bi 6s": 1, "the rest": 7}, "shares_of_the_highest_filled_state_percent": {"Sc 3d": 82, "Bi 6p": 10, "the rest": 7}, "shares_of_the_lowest_empty_state_percent": {"Sc 3d": 65, "Pd 4d": 16, "Bi 6p": 14, "the rest": 5}}, "structure": {"cell": {"a": 6.469}, "sites": [["Sc", "4a", 0, 0, 0], ["Pd", "4c", 0.25, 0.25, 0.25], ["Bi", "4b", 0.5, 0.5, 0.5]], "relaxed_in": "r²SCAN", "starting_structure": "a calculated one from the Materials Project"}, "ground_state": {"method": "r²SCAN", "program": "our DFT code", "energy_above_hull_meV_per_atom": 0, "magnetic_order": "none"}, "run_times": {"this_property": ["Our DFT code, r²SCAN single point with density of states (3 atoms, 8×8×8 k-mesh, 15×15×15 k-mesh for the density of states): 9 s on 4 vCPUs (AMD EPYC)."]}}